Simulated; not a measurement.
{"formula": "K2Cu2MgCl6", "space_group": "C2/m", "property": "orbital make-up of the electronic states", "method": {"name": "r²SCAN+rVV10, with Löwdin's projections of the states", "program": "our DFT code", "known_error": "In our tests on 61 crystals, our DFT code and VASP agreed within 0.05 eV on a centre and 1 point on a share nine times in ten, but another choice of orbitals often changes a share by 10 to 60% of itself, and typically moves a centre by 0.1 eV, or by 0.3 for an early metal's d and 0.7 for a metal's p."}, "notes": ["Our DFT code projects the states on free atoms' orbitals, made orthogonal by Löwdin's method, and our own script averages over energy, so counts and shares are approximate.", "A shell's centre is the mean energy of the middle 80% of its filled states, over all its element's atoms, and its marks are the means around their 10% and 90% points. Its count includes its share of the bonds, so a formally empty shell has one too.", "Energies are from the valence-band top, and states are counted down to −12 eV, or −17 for K 3p and Cl 3p. A shell may have gaps between its marks, so its centre is a mean and needn't be a level. Weight in a distant band can pull a mark far out, and the centre too.", "The shares of the highest filled and the lowest empty state are means over any states that are degenerate with them. Those within 0.3 eV can differ, since a flatter band nearby can outweigh that state.", "The remaining notes are on the crystal's structure and ground state.", "r²SCAN binds monovalent Cu in halides too weakly against divalent Cu and the metal, by 0.3 to 0.5 eV for each Cu atom in our tests against measurement. So it makes the real CuCl, CuBr and CuI unstable, and halides with less Cu too stable.", "r²SCAN+rVV10 puts Cu's and Ag's filled d levels too high, so such a compound's gap is typically 1 to 2 eV too narrow, and can close."], "caution": "Some of these results are doubtful; see the notes after them.", "structure": {"cell": {"a": 12.321, "b": 7.049, "c": 7.092, "beta": 121.5}, "sites": [["K", "4i", 0.2341, 0, 0.7044], ["Cu", "4i", 0.4428, 0, 0.2845], ["Mg", "2a", 0, 0, 0], ["Cl", "4i", 0.2343, 0, 0.1413], ["Cl", "8j", 0.0488, 0.2411, 0.2909]], "relaxed_in": "r²SCAN+rVV10", "starting_structure": "a calculated one from the Alexandria database"}, "values": {"filled_shells": {"K 3p": {"electrons_per_atom": 6.0, "centre_eV": -13.46, "lower_mark_eV": -13.5, "upper_mark_eV": -13.4}, "Cu 3d": {"electrons_per_atom": 9.8, "centre_eV": -0.93, "lower_mark_eV": -3.1, "upper_mark_eV": -0.2}, "Cl 3p": {"electrons_per_atom": 5.7, "centre_eV": -3.76, "lower_mark_eV": -5.3, "upper_mark_eV": -2.1}}, "shares_within_0.3_eV_of_the_valence_band_top_percent": {"Cu 3d": 76, "Cl 3p": 22, "the rest": 2}, "shares_within_0.3_eV_of_the_conduction_band_bottom_percent": {"Cl 3p": 9, "Cu 3d": 6, "the rest": 85}, "shares_of_the_highest_filled_state_percent": {"Cu 3d": 72, "Cl 3p": 26, "the rest": 2}, "shares_of_the_lowest_empty_state_percent": {"Cl 3p": 6, "Cu 3d": 6, "the rest": 87}}, "ground_state": {"method": "r²SCAN+rVV10", "program": "our DFT code", "energy_above_hull_meV_per_atom": 54, "magnetic_order": "none"}, "notes_on_the_results": {"notes": ["The highest energy at which K 3p holds most of the states is −13.38 eV, and the next band begins 6.85 eV above that.", "The rest of the states lies in shells that aren't named, such as most elements' outer s, or in no orbital, as between the atoms. At the conduction-band bottom it is so large that the named shells are a poor description. Most metals' empty p shells aren't projected on, so their neighbours' counts and shares take in part of that weight."]}, "run_times": {"this_property": ["Our DFT code, r²SCAN+rVV10 single point with density of states (11 atoms, 100 k-points, 1,089-point k-mesh for the density of states): 40 s on 16 vCPUs (Intel Xeon)."]}}